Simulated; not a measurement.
{"formula": "MgMnPa2O8", "space_group": "C2", "property": "electric field gradients and quadrupole couplings", "method": {"name": "r²SCAN", "program": "dft", "known_error": "In our tests on 74 crystals, none a known magnet or with a U, 83 quadrupole couplings lay typically 10% from the measured ones, but small ones can be far off, and in four salts with nearly degenerate d orbitals Fe's Mössbauer splittings were mostly 1.6 to 3 times too large."}, "notes": ["The gradients are for atoms at rest. Vzz is the tensor's principal value of largest size. A coupling is the size of eQVzz/h, for the isotope's tabulated quadrupole moment Q (Stone, IAEA, INDC(NDS)-0833, 2021). A site's number counts its element's sites in the structure's order.", "Spin–orbit coupling is left out, which can move the gradients at and beside Pa. In our tests it moved some heavy elements' by next to nothing, and Bi's in Bi₂Se₃ by over half.", "The gradients are those of the magnetic state, whose order, uneven filling of the orbitals or slight distortion can give a site a gradient or an asymmetry that the structure's symmetry forbids. Where it makes a site's atoms differ, the largest is given. An NQR line leaves out the hyperfine field of that order, which would split it.", "The remaining notes are on the crystal's structure and ground state.", "Few compounds of Pa have been made, so a missing competing phase is likelier than usual.", "r²SCAN can choose the wrong magnetic order, or give one to a crystal that really has none."], "caution": "Some of these results are doubtful; see the notes after them.", "values": {"sites": {"Mg": {"Vzz_1e21_V_per_m2": -1.22, "asymmetry": 0.16, "isotope": "25Mg", "quadrupole_coupling_size_MHz": 5.88, "highest_NQR_line_MHz": 1.76}, "Mn": {"Vzz_1e21_V_per_m2": -1.11, "asymmetry": 0.97, "Vzz_axis": "at 82° to its shortest bond (to O)", "isotope": "55Mn", "quadrupole_coupling_size_MHz": 8.86, "highest_NQR_line_MHz": 2.35}, "Pa1": {"Vzz_1e21_V_per_m2": null}, "Pa2": {"Vzz_1e21_V_per_m2": null}, "O1": {"Vzz_1e21_V_per_m2": 7.05, "asymmetry": 0.19, "isotope": "17O", "quadrupole_coupling_size_MHz": 4.36, "highest_NQR_line_MHz": 1.3}, "O2": {"Vzz_1e21_V_per_m2": 2.04, "asymmetry": 0.64, "isotope": "17O", "quadrupole_coupling_size_MHz": 1.26, "highest_NQR_line_MHz": 0.354}, "O3": {"Vzz_1e21_V_per_m2": 5.83, "asymmetry": 0.21, "isotope": "17O", "quadrupole_coupling_size_MHz": 3.61, "highest_NQR_line_MHz": 1.07}, "O4": {"Vzz_1e21_V_per_m2": 6.18, "asymmetry": 0.16, "isotope": "17O", "quadrupole_coupling_size_MHz": 3.83, "highest_NQR_line_MHz": 1.14}}}, "structure": {"cell": {"a": 6.667, "b": 10.772, "c": 5.004, "beta": 128.93}, "sites": [["Mg", "2a", 0, 0, 0], ["Mn", "2b", 0, 0.833, 0.5], ["Pa", "2a", 0, 0.5452, 0], ["Pa", "2b", 0, 0.2757, 0.5], ["O", "4c", 0.1509, 0.7081, 0.4148], ["O", "4c", 0.1626, 0.1229, 0.8823], ["O", "4c", 0.2436, 0.9396, 0.494], ["O", "4c", 0.249, 0.8735, 0.9777]], "relaxed_in": "r²SCAN", "starting_structure": "a calculated one from the Alexandria database"}, "ground_state": {"method": "r²SCAN", "program": "dft", "energy_above_hull_meV_per_atom": 48, "magnetic_order": "antiferromagnetic"}, "notes_on_the_results": {"notes": ["In 10²¹ V/m², Vzz comes out as −63.6 (asymmetry 0.81) at Pa1 and −30.9 (asymmetry 0.70) at Pa2. That isn't given as a value, since the f shell may be partly filled, and this calculation can't be relied on for which of its orbitals are filled.", "By Löwdin's projections, Mn's d orbitals hold 5.00 electrons, and dxy + dx²−y² − (dxz + dyz)/2 − dz² is 0.00, with z along the axis of Vzz. These counts move charge from anions to cations, so they compare only between sites with like neighbours, and to about 0.03 electron. A positive imbalance makes Vzz more positive, but uneven p orbitals, which aren't counted, often outweigh it.", "Where the asymmetry is near 1, Vzz's sign and axis say little.", "The remaining notes are on the crystal's structure and ground state.", "The crystal's relaxation began in space group I-4 with 12 atoms in the primitive cell, and didn't keep that symmetry.", "Without a U, the gap in r²SCAN of a compound with moments on an open d shell can be several times too narrow."]}, "run_times": {"this_property": ["r²SCAN single point with electric field gradients (24 atoms, 144 k-points, spin-polarised): 2.0 min on 16 vCPUs (Intel Xeon).", "r²SCAN single point (24 atoms, 144 k-points, spin-polarised): 88 s on 16 vCPUs (Intel Xeon).", "Together these used 56 vCPU-minutes."]}}